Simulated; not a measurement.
{"formula": "C7H4Ag2O6S", "space_group": "C2/c", "property": "electric field gradients and quadrupole couplings", "method": {"name": "r²SCAN+rVV10", "program": "dft", "known_error": "In our tests on 74 crystals, 83 quadrupole couplings of various elements lay typically 10% from the measured ones, and within 25% four times in five, though small ones can be far off."}, "notes": ["The gradients are for atoms at rest. Vzz is the tensor's principal value of largest size. A coupling is the size of eQVzz/h, for the isotope's tabulated quadrupole moment Q (Stone, IAEA, INDC(NDS)-0833, 2021). A site's number counts its element's sites in the structure's order.", "Our tests had no ²H. Where water or a CH₃, NH₃ or NH₄ group turns, a measured coupling is an average, and can be far smaller.", "The remaining notes are on the crystal's structure and ground state.", "r²SCAN+rVV10 puts Cu's and Ag's filled d levels too high, so such a compound's gap is typically 0.6 to 1.1 eV too narrow, and can close."], "caution": "Some of these results are doubtful; see the notes after them.", "values": {"sites": {"Ag1": {"Vzz_1e21_V_per_m2": -6.84, "asymmetry": 0.64}, "Ag2": {"Vzz_1e21_V_per_m2": -12.5, "asymmetry": 0.26}, "H1": {"Vzz_1e21_V_per_m2": 2.87, "asymmetry": 0.14, "isotope": "2H", "quadrupole_coupling_size_MHz": 0.199, "highest_NQR_line_MHz": 0.156}, "H2": {"Vzz_1e21_V_per_m2": 2.84, "asymmetry": 0.06, "isotope": "2H", "quadrupole_coupling_size_MHz": 0.196, "highest_NQR_line_MHz": 0.15}, "H3": {"Vzz_1e21_V_per_m2": 2.85, "asymmetry": 0.05, "isotope": "2H", "quadrupole_coupling_size_MHz": 0.197, "highest_NQR_line_MHz": 0.15}, "H4": {"Vzz_1e21_V_per_m2": 2.86, "asymmetry": 0.06, "isotope": "2H", "quadrupole_coupling_size_MHz": 0.198, "highest_NQR_line_MHz": 0.151}, "C1": {"Vzz_1e21_V_per_m2": 3.62, "asymmetry": 0.5}, "C2": {"Vzz_1e21_V_per_m2": -3.18, "asymmetry": 0.04}, "C3": {"Vzz_1e21_V_per_m2": -1.8, "asymmetry": 0.4}, "C4": {"Vzz_1e21_V_per_m2": 2.58, "asymmetry": 0.55}, "C5": {"Vzz_1e21_V_per_m2": 2.9, "asymmetry": 0.14}, "C6": {"Vzz_1e21_V_per_m2": 3.31, "asymmetry": 0.3}, "C7": {"Vzz_1e21_V_per_m2": 2.08, "asymmetry": 0.26}, "O1": {"Vzz_1e21_V_per_m2": 12.5, "asymmetry": 0.18, "Vzz_axis": "towards a neighbouring S", "isotope": "17O", "quadrupole_coupling_size_MHz": 7.74, "highest_NQR_line_MHz": 2.31}, "O2": {"Vzz_1e21_V_per_m2": -11.1, "asymmetry": 0.97, "Vzz_axis": "at 83° to its shortest bond (to C)", "isotope": "17O", "quadrupole_coupling_size_MHz": 6.87, "highest_NQR_line_MHz": 1.83}, "O3": {"Vzz_1e21_V_per_m2": 12.8, "asymmetry": 0.11, "Vzz_axis": "towards a neighbouring S", "isotope": "17O", "quadrupole_coupling_size_MHz": 7.94, "highest_NQR_line_MHz": 2.38}, "O4": {"Vzz_1e21_V_per_m2": 14.5, "asymmetry": 0.61, "Vzz_axis": "at 47° to the line to its nearest atom, an H", "isotope": "17O", "quadrupole_coupling_size_MHz": 8.97, "highest_NQR_line_MHz": 2.53}, "O5": {"Vzz_1e21_V_per_m2": 12.2, "asymmetry": 0.09, "Vzz_axis": "towards a neighbouring S", "isotope": "17O", "quadrupole_coupling_size_MHz": 7.54, "highest_NQR_line_MHz": 2.26}, "O6": {"Vzz_1e21_V_per_m2": -11.6, "asymmetry": 0.67, "Vzz_axis": "at 82° to its shortest bond (to C)", "isotope": "17O", "quadrupole_coupling_size_MHz": 7.15, "highest_NQR_line_MHz": 2.0}, "S": {"Vzz_1e21_V_per_m2": -1.81, "asymmetry": 0.69, "isotope": "33S", "quadrupole_coupling_size_MHz": 3.04, "highest_NQR_line_MHz": 1.64}}}, "structure": {"cell": {"a": 19.048, "b": 8.177, "c": 11.267, "beta": 106.7}, "sites": [["Ag", "8f", 0.0151, 0.1424, 0.4053], ["Ag", "8f", 0.0412, 0.4714, 0.1242], ["H", "8f", 0.1186, 0.1487, 0.9515], ["H", "8f", 0.149, 0.2449, 0.2633], ["H", "8f", 0.2366, 0.2925, 0.7971], ["H", "8f", 0.2404, 0.0885, 0.9576], ["C", "8f", 0.1279, 0.4465, 0.4393], ["C", "8f", 0.176, 0.0102, 0.5698], ["C", "8f", 0.1763, 0.1187, 0.6664], ["C", "8f", 0.1974, 0.4206, 0.4053], ["C", "8f", 0.1978, 0.3133, 0.3095], ["C", "8f", 0.2386, 0.2077, 0.7246], ["C", "8f", 0.2393, 0.006, 0.0323], ["O", "8f", 0.0394, 0.2121, 0.6155], ["O", "8f", 0.0687, 0.3991, 0.3589], ["O", "8f", 0.0783, 0.0235, 0.2509], ["O", "8f", 0.1138, 0.0754, 0.0192], ["O", "8f", 0.1188, 0.2497, 0.8252], ["O", "8f", 0.1318, 0.4886, 0.0413], ["S", "8f", 0.098, 0.1413, 0.718]], "relaxed_in": "r²SCAN+rVV10", "starting_structure": "a measured one from the Crystallography Open Database"}, "ground_state": {"method": "r²SCAN+rVV10", "program": "dft", "energy_above_hull_meV_per_atom": 236, "magnetic_order": "none"}, "notes_on_the_results": {"notes": ["By Löwdin's projections, O1's p orbital along the axis of Vzz holds 1.46 electrons, and the two across it 1.78 each on average; O3's p orbital along the axis of Vzz holds 1.45 electrons, and the two across it 1.78 each on average; O4's p orbital along the axis of Vzz holds 1.34 electrons, and the two across it 1.76 each on average. These counts move charge from anions to cations, so they compare only between sites with like neighbours, and to about 0.03 electron. In our tests such counts followed large changes of a gradient, but not always those of about 10%.", "Where the asymmetry is near 1, Vzz's sign and axis say little.", "The remaining notes are on the crystal's structure and ground state.", "Its volume ends 5% smaller than in the measured structure from which it began."]}, "run_times": {"this_property": ["r²SCAN+rVV10 single point with electric field gradients (80 atoms, 50 k-points): 53 s on 16 vCPUs (Intel Xeon).", "r²SCAN+rVV10 single point (80 atoms, 50 k-points): 90 s on 16 vCPUs (Intel Xeon).", "Together these used 38 vCPU-minutes."]}}